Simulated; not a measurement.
{"formula": "Ba2ZnN2", "space_group": "I4/mmm", "property": "phonon spectrum", "method": {"name": "harmonic phonons by finite displacements in r²SCAN", "program": "The DFT code for the forces and phonopy 4.13 for the interpolation, with our own scripts for the force constants and sums", "known_error": "In our tests of r²SCAN on insulators without moments, the highest optical frequency at Γ, without any longitudinal shift, was typically 1.3% from the measured one (91 crystals) and the entropy at 298 K 1.2% (62), with nine in ten within about 6 and 4%, but one soft polar mode was 30% too low."}, "notes": ["The force constants are from frozen waves at 10 distinct wavevectors, on a superlattice that is at least 11 Å across.", "The LO–TO splitting is from Born charges and ε∞ found by perturbation theory with r²SCAN.", "The optical frequencies at Γ are without the shift of the longitudinal modes.", "The sums over the modes are given whether or not the crystal survives to each temperature, and leave out anharmonicity and thermal expansion.", "An instability between the calculated wavevectors could be missed, as could a weak one to a uniform strain.", "The Debye temperature is that of a Debye spectrum with the same mean frequency, and can lie far from the usual one, which rests on the sound waves.", "The dispersion's lines are in the reciprocal axes of the conventional cell, and run from Γ up to the wave that doubles the primitive cell. A point with * is interpolated, which is least sure for the lowest branches, and can make a real mode imaginary. At ζ = 0 the longitudinal modes have their shift for that direction.", "Wavevectors q are in the reciprocal axes of the conventional cell."], "values": {"has_imaginary_modes": false, "highest_frequency_cm-1": 755, "optical_frequencies_at_gamma_cm-1": [80, 80, 92, 92, 100, 100, 126, 160, 223, 223, 650, 651], "highest_longitudinal_frequency_at_gamma_cm-1": 755, "frequencies_at_zone_boundary_cm-1": {"q = (0, 0, 1)": [34, 34, 61, 61, 88, 88, 102, 102, 116, 118, 152, 226, 226, 687, 731], "q = (1/2, 1/2, 0)": [57, 74, 83, 105, 108, 111, 112, 119, 141, 173, 184, 254, 256, 640, 659], "q = (1/2, 0, 1/2)": [63, 67, 70, 76, 100, 111, 134, 137, 160, 172, 254, 295, 332, 651, 671]}, "dispersion_cm-1": {"(ζ, 0, 0)": {"ζ = 0": [0, 0, 0, 80, 80, 92, 100, 100, 126, 147, 160, 223, 342, 650, 651], "ζ = 1/4*": [32, 41, 75, 76, 93, 100, 112, 145, 146, 151, 227, 235, 344, 649, 654], "ζ = 1/2": [63, 63, 67, 90, 102, 111, 118, 148, 152, 171, 254, 294, 335, 652, 669], "ζ = 3/4*": [45, 67, 73, 84, 103, 108, 119, 126, 139, 140, 231, 244, 278, 669, 704], "ζ = 1": [34, 34, 61, 61, 88, 88, 102, 102, 116, 118, 152, 226, 226, 687, 731]}, "(ζ, ζ, 0)": {"ζ = 0": [0, 0, 0, 80, 80, 92, 100, 100, 126, 147, 160, 223, 342, 650, 651], "ζ = 1/8*": [20, 31, 55, 81, 88, 99, 118, 123, 137, 148, 194, 230, 341, 650, 652], "ζ = 1/4": [38, 55, 82, 92, 101, 108, 109, 142, 143, 159, 243, 245, 323, 646, 655], "ζ = 3/8*": [51, 69, 83, 100, 109, 111, 114, 127, 136, 178, 218, 252, 281, 642, 658], "ζ = 1/2": [57, 74, 83, 105, 108, 111, 112, 119, 141, 173, 184, 254, 256, 640, 659]}, "(0, 0, ζ)": {"ζ = 0": [0, 0, 0, 80, 80, 92, 92, 100, 100, 126, 223, 223, 223, 651, 755], "ζ = 1/4*": [11, 11, 32, 77, 77, 93, 93, 100, 100, 125, 217, 223, 223, 655, 753], "ζ = 1/2": [21, 21, 64, 71, 71, 93, 93, 100, 100, 121, 198, 225, 225, 666, 746], "ζ = 3/4*": [30, 30, 65, 65, 90, 90, 97, 101, 101, 118, 172, 226, 226, 680, 737], "ζ = 1": [34, 34, 61, 61, 88, 88, 102, 102, 116, 118, 152, 226, 226, 687, 731]}}, "density_of_states": {"bin_width_cm-1": 40, "percent_of_modes": [2, 19, 26, 15, 6, 4, 9, 4, 2, 0, 0, 0, 0, 0, 0, 0, 11, 2, 0]}, "mean_frequency_cm-1": 210, "mean_frequency_by_element_cm-1": {"Ba": 91, "Zn": 180, "N": 344}, "debye_temperature_of_the_mean_frequency_K": 403, "widest_gap_cm-1": 294, "branch_groups": [{"branches": 13, "range_cm-1": [0, 344], "kinetic_energy_percent": {"Ba": 46, "N": 33, "Zn": 21}}, {"branches": 2, "range_cm-1": [638, 755], "kinetic_energy_percent": {"N": 86, "Zn": 13}}], "zero_point_energy_meV_per_atom": 39.1, "vibrational_free_energy_meV_per_atom": {"50 K": 38, "100 K": 34, "200 K": 13, "298 K": -18, "600 K": -153, "1000 K": -390}, "vibrational_entropy_J_per_K_mol_atoms": {"50 K": 4.8, "100 K": 13.3, "200 K": 25.8, "298 K": 34.2, "600 K": 50.5, "1000 K": 62.9}, "isochoric_heat_capacity_J_per_K_mol_atoms": {"50 K": 8.8, "100 K": 15.5, "200 K": 20.2, "298 K": 22.1, "600 K": 24.1, "1000 K": 24.6}, "isochoric_specific_heat_at_298_K_J_per_g_K": 0.301, "mean_on_site_force_constant_N_per_m": {"Ba": 78, "Zn": 228, "N": 134}, "rms_displacement_along_one_axis_at_298_K_Å": {"Ba": 0.103, "Zn": 0.103, "N": 0.128}, "rms_displacement_along_one_axis_at_0_K_Å": {"Ba": 0.04, "Zn": 0.046, "N": 0.072}, "rms_displacement_by_axis_at_298_K_Å": {"Ba": {"c": 0.103, "perpendicular to c": 0.103}, "Zn": {"c": 0.101, "perpendicular to c": 0.104}, "N": {"c": 0.108, "perpendicular to c": 0.136}}}, "structure": {"cell": {"a": 4.175, "c": 12.904}, "sites": [["Ba", "4e", 0, 0, 0.3444], ["Zn", "2a", 0, 0, 0], ["N", "4e", 0, 0, 0.1409]], "relaxed_in": "r²SCAN", "starting_structure": "a measured one from the Crystallography Open Database"}, "ground_state": {"method": "r²SCAN", "program": "dft", "energy_above_hull_meV_per_atom": 0, "magnetic_order": "none"}, "notes_on_the_results": {"notes": ["The zone's boundary is listed only where a wave doubles the cell. The softest mode there has 91% of its kinetic energy on Ba, and moves the atoms mostly perpendicular to c.", "The remaining notes are on the crystal's structure and ground state.", "At its size, the gap in r²SCAN is typically 20 to 40% too narrow, by our tests, and can be under half the real one."]}, "run_times": {"this_property": ["r²SCAN single point, 7 runs (5 atoms, 512 k-points): 10 to 31 s each on 4 vCPUs (AMD EPYC), summing to 3.0 min.", "r²SCAN single point, 31 runs: from 12 s (10 atoms, 256 k-points) to 44 s (20 atoms, 128 k-points) on 16 vCPUs (AMD EPYC), summing to 15 min.", "r²SCAN DFPT permittivity and Born charges with their ground state (5 atoms, 400 k-points, further k-points of its own for the field's response): 16 s on 16 vCPUs (AMD EPYC).", "phonopy, phonon spectrum and thermal properties from given force constants (5 atoms): 2 s on 4 vCPUs (AMD EPYC).", "phonopy, phonon density of states from given force constants (5 atoms): 2 s on 4 vCPUs (AMD EPYC).", "phonopy, phonon dispersion from given force constants (5 atoms): 2 s on 4 vCPUs (AMD EPYC).", "Together these used 4.2 vCPU-hours."]}}